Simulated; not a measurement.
{"formula": "VIr", "space_group": "Cmmm", "property": "altermagnetism and spin splitting", "method": {"name": "r²SCAN", "program": "dft", "known_error": "Its classing of a given order agreed with a second analysis for all 137 antiferromagnets in our tests, so it is as sure as the calculated order and structure."}, "notes": ["The values leave out spin–orbit coupling.", "The remaining notes are on the crystal's structure and ground state.", "A crystal with this formula and space group has been made, but this one began from another, predicted structure, and needn't have the same arrangement of atoms."], "caution": "The crystal's structure or ground state is in some doubt; see the notes after the results.", "structure": {"cell": {"a": 7.141, "b": 7.741, "c": 3.966}, "sites": [["V", "2a", 0, 0, 0], ["V", "2b", 0.5, 0, 0], ["V", "4j", 0, 0.2148, 0.5], ["Ir", "4e", 0.25, 0.25, 0], ["Ir", "4h", 0.2779, 0, 0.5]], "relaxed_in": "r²SCAN", "starting_structure": "a calculated one from the Alexandria database"}, "values": {"is_altermagnet": false, "largest_spin_moment_within_a_sphere_μB": 0.68}, "ground_state": {"method": "r²SCAN", "program": "dft", "energy_above_hull_meV_per_atom": 27, "magnetic_order": "antiferromagnetic"}, "notes_on_the_results": {"notes": ["In the calculated order, spins are opposed in all of the V3–V3 pairs at 3.33 Å and in all at 3.61 Å. An element's sites are numbered as they come in the structure. The real crystal's pattern can be another.", "It isn't an altermagnet, since an inversion takes one spin's atoms to the other's, which makes the two spins' bands the same at every k-point. None of the orders that were searched is one.", "The remaining notes are on the crystal's structure and ground state.", "The crystal lies 27 meV per atom above another structure of this formula, a measured one (COD 2310206) in space group Cmmm too but with its atoms arranged differently.", "DFT often gives a metal weak moments that the real one lacks, so this one's may not be real."]}}